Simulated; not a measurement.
{"formula": "Mn2FeTaO6", "space_group": "R3", "property": "relaxed structure and formation energy", "method": {"name": "r²SCAN+U (U = 1.7 eV on Mn and 2.5 eV on Fe)", "program": "dft", "known_error": "On oxides and halides with a U in our tests, it missed measured formation enthalpies by 0.03 eV per atom and volumes by 1% on average. Its competing phases and elements may have used any of our builds. Put on one zero, their energies agreed within 0.13 meV per atom in nine of ten, but about one magnetic run in fifty ended in another state."}, "notes": ["A learned potential took the relaxation's first steps, and DFT finished it. No distortion of lower symmetry was looked for, except any that an order of spins or orbitals brings, so the crystal may be unstable against one.", "The values with spin–orbit coupling rest on a further run, with no atom moved and the spins started along c. All the others leave it out.", "The hull is built from a list of measured and predicted phases of these elements, in the same method. Most of those were relaxed by a learned potential and then loosely by DFT, which in a few left the potential's cell as it was.", "The energies of the metals with a U, and of O₂, F₂ and Cl₂, each have a shift that is fitted to measured formation enthalpies.", "A label such as Mn1 counts that element's sites, in the structure's order.", "The formation energy is relative to Mn's fitted energy, Fe's fitted energy, bcc Ta and O₂'s fitted energy.", "Our list of phases has no other structure of this formula, so none was compared.", "The relaxed crystal is itself among the listed phases, one from the Materials Project.", "A non-collinear magnetic order, of which none was calculated, may be lower.", "Its gap is called direct or indirect in the zone of the magnetic cell, which is twice as large as the crystal's primitive cell and folds its bands.", "In our tests on oxides, the gap in r²SCAN with a U missed measured ones by 0.5 eV on average, and was about as often too wide as too narrow.", "r²SCAN+U can choose the wrong magnetic order, or give one to a crystal that really has none."], "values": {"formation_energy_eV_per_atom": -2.37, "energy_above_hull_meV_per_atom": 29, "band_gap_eV": 1.9, "gap_is_direct": false, "least_direct_gap_eV": 1.92, "density_g_per_cm3": 6.59, "volume_Å3_per_atom": 11.16, "magnetic_order": "antiferromagnetic", "kind_of_order_is_decided_in_this_method": true, "net_moment_μB_per_formula_unit": 0.0, "formation_energy_with_spin_orbit_eV_per_atom": -2.369, "band_gap_with_spin_orbit_eV": 1.89, "dimensions_of_bonding": 3, "is_polar": true, "nearest_neighbours_Å": {"Ta–O": 1.93, "Fe–O": 1.96, "Mn–O": 2.08}, "neighbours": {"Mn1": "6 O (3 at 2.12 and 3 at 2.30 Å) [MnO₆ octahedron, angles 73 to 111°]", "Mn2": "6 O (3 at 2.08 and 3 at 2.34 Å) [MnO₆ octahedron, uneven bonds, angles 73 to 112°]", "Fe": "6 O (3 at 1.96 and 3 at 2.15 Å) [FeO₆ octahedron, angles 81 to 100°]", "Ta": "6 O (3 at 1.93 and 3 at 2.07 Å) [TaO₆ octahedron, angles 82 to 98°]", "O1": "1 Ta at 1.93 Å, 2 Mn at 2.12 and 2.34 Å and 1 Fe at 2.15 Å", "O2": "1 Fe at 1.96 Å, 1 Ta at 2.07 Å and 2 Mn at 2.08 and 2.30 Å"}, "shortest_distances_of_other_pairs_Å": {"Mn–Ta": 3.02, "Mn–Fe": 3.11, "Fe–Ta": 3.8, "Mn–Mn": 3.8}, "lowest_mixture_of_other_formulas": [{"formula": "Mn4Ta2O9", "space_group": "P-3c1", "share_of_atoms": 0.5, "formation_energy_eV_per_atom": -2.62, "structure_is_from": "the Materials Project"}, {"formula": "MnFe2O4", "space_group": "Fd-3m", "share_of_atoms": 0.35, "formation_energy_eV_per_atom": -1.826}, {"formula": "MnTa2O6", "space_group": "Pbcn", "share_of_atoms": 0.15, "formation_energy_eV_per_atom": -3.002, "structure_is_from": "the Materials Project"}], "energy_above_that_mixture_meV_per_atom": 29}, "structure": {"cell": {"a": 5.269, "c": 13.924}, "sites": [["Mn", "3a", 0, 0, 0], ["Mn", "3a", 0, 0, 0.4968], ["Fe", "3a", 0, 0, 0.7204], ["Ta", "3a", 0, 0, 0.2172], ["O", "9b", 0.0519, 0.3412, 0.2853], ["O", "9b", 0.0541, 0.7025, 0.7867]], "relaxed_in": "r²SCAN+U (U = 1.7 eV on Mn and 2.5 eV on Fe)", "before_relaxation": {"source": "a calculated one from the Materials Project", "space_group": "R3", "cell": {"a": 5.332, "c": 14.066}, "sites": [["Mn", "3a", 0, 0, 0], ["Mn", "3a", 0, 0, 0.4914], ["Fe", "3a", 0, 0, 0.7155], ["Ta", "3a", 0, 0, 0.2149], ["O", "9b", 0.0535, 0.3401, 0.2843], ["O", "9b", 0.0603, 0.7104, 0.7857]]}}, "notes_on_the_results": {"notes": ["Through its 6 O, Mn1 shares a face with 1 Ta, edges with 3 Fe, and corners with 6 Mn (Mn–O–Mn 120°) and 3 Ta. Through its 6 O, Mn2 shares a face with 1 Fe, edges with 3 Ta, and corners with 6 Mn (Mn–O–Mn 120°) and 3 Fe. Through its 6 O, Fe shares a face with 1 Mn, edges with 3 Mn, and corners with 3 Mn and 6 Ta. Through its 6 O, Ta shares a face with 1 Mn, edges with 3 Mn, and corners with 3 Mn and 6 Fe.", "Occupations of the d shells' natural orbitals, out of 1 for each spin, with U = 2.5 eV on Fe and 1.7 eV on Mn: Mn1, majority 1.00 × 2, 0.99 × 3 and minority 0.09 × 2, 0.04, 0.03 × 2; Mn2, majority 0.99 × 3, 0.98 × 2 and minority 0.09 × 2, 0.04 × 3; Fe, majority 1.00 × 3, 0.99 × 2 and minority 0.24 × 2, 0.11 × 2, 0.10."]}, "run_times": {"relaxation_and_ground_state": ["r²SCAN+U single point, 19 runs (spin-polarised): from 7 s (10 atoms, 4×4×4 k-mesh, light settings) to 35 s (20 atoms, 32 k-points, light settings) on 4 vCPUs, summing to 5.1 min.", "r²SCAN+U single point, 2 runs (spin-polarised): 12 s (10 atoms, 392 k-points) and 17 s (20 atoms, 196 k-points) on 16 vCPUs (AMD EPYC).", "r²SCAN+U relaxation, 3 runs (spin-polarised): from 15 s (10 atoms, 98 k-points, 6 steps) to 28 s (20 atoms, 49 k-points, 7 steps) on 4 vCPUs, summing to 64 s.", "r²SCAN+U single point with band energies, 3 runs (20 atoms, spin-polarised): from 13 s (32 k-points, bands at 9 k-points) to 65 s (196 k-points, bands at 48 k-points) on 4 vCPUs, summing to 2.0 min.", "r²SCAN+U single point with band energies (20 atoms, 196 k-points, bands at 22 k-points, spin-polarised): 15 s on 16 vCPUs (AMD EPYC).", "r²SCAN+U+SOC single point with band energies (20 atoms, 32 k-points, bands at 9 k-points): 3.8 min on 4 vCPUs (Intel Xeon 6975P-C).", "Together these used 60 vCPU-minutes."]}}